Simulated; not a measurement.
{"formula": "MgAu6Sb", "space_group": "P4/mmm", "property": "Mössbauer parameters", "of": {"nucleus": "121Sb"}, "method": {"name": "r²SCAN", "program": "dft", "known_error": "In our tests its isomer shifts missed 16 measured ones by 0.5 mm/s on average, and its quadrupole couplings missed 83 measured ones of various elements, three of them Sb's, by 10% in the median."}, "notes": ["The parameters are for atoms at rest. Velocities are for the γ ray of 37.13 keV. The coupling is eQVzz, for the ground level's tabulated quadrupole moment Q of −543 mb (Stone, IAEA, INDC(NDS)-0833, 2021).", "The isomer shift is against InSb, from the density at the nucleus by a straight line that is fitted to the measured shifts of 16 sites. In our tests that line put InSb itself at +0.47 mm/s, and not at zero. How well it ranks similar crystals hasn't been tested.", "Spin–orbit coupling is left out, which can move the gradients at and beside Au and Sb. In our tests it moved some heavy elements' by next to nothing, and Bi's in Bi₂Se₃ by over half."], "values": {"sites": {"Sb": {"isomer_shift_mm_per_s": -2.8, "quadrupole_coupling_mm_per_s": -3.63, "Vzz_1e21_V_per_m2": 8.28, "asymmetry": 0, "Vzz_axis": "along c"}}}, "structure": {"cell": {"a": 4.096, "c": 8.808}, "sites": [["Mg", "1a", 0, 0, 0], ["Au", "1c", 0.5, 0.5, 0], ["Au", "1d", 0.5, 0.5, 0.5], ["Au", "4i", 0, 0.5, 0.2313], ["Sb", "1b", 0, 0, 0.5]], "relaxed_in": "r²SCAN", "starting_structure": "a calculated one from the Alexandria database"}, "ground_state": {"method": "r²SCAN", "program": "dft", "energy_above_hull_meV_per_atom": 82, "magnetic_order": "none"}, "notes_on_the_results": {"notes": ["By Löwdin's projections, Sb's valence shell holds 1.87 s and 3.64 p electrons, of which the p orbital along the axis of Vzz holds 1.22 electrons, and the two across it 1.21 each on average. These counts move charge from anions to cations, so they compare only between sites with like neighbours, and to about 0.03 electron. In our tests an imbalance of under 0.2 electron followed the gradient poorly. In a few test crystals an s electron was worth about −19 mm/s of shift, and a p electron +1."]}, "run_times": {"this_property": ["r²SCAN single point with electric field gradients (8 atoms, 2,700 k-points): 16 s on 16 vCPUs (AMD EPYC).", "r²SCAN single point with electric field gradients (8 atoms, 1,210 k-points): 23 s on 4 vCPUs (AMD EPYC).", "r²SCAN single point (8 atoms, 576 k-points): 26 s on 4 vCPUs (AMD EPYC).", "Together these used 7.5 vCPU-minutes."]}}